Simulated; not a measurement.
{"material": "amorphous B₈₀H₁₀O₅Si₅ at 2.341 g/cm³", "family": "covalent amorphous films", "design": {"base": "B", "second": "H", "second_percent": 10, "third": "Si", "third_percent": 5, "fourth": "O", "fourth_percent": 5, "packing": 99}, "nominal_atomic_percent": {"B": 80.0, "H": 10.0, "O": 5.0, "Si": 5.0}, "method": "Learned potentials (NEPs) cooled 6 melts of about 107 atoms (starting temperature 2000 to 2500 K) at 5 to 280 K/ps, at the design's density. Of several coolings of each, the amorphous one of lowest energy was annealed by the learned potential PET-MAD. The amorphous ones were 6 from NEP89. r²SCAN+rVV10 then relaxed each glass's atoms at 0 K. Springs hindered gas molecules from forming while it was hot, and O from bonding to C or H. The density is an input. So fast a quench leaves far more dangling bonds than a real film has, and the composition may really crystallise or unmix. VASP then calculated the cells in r²SCAN+rVV10 at one k-point, without spin. A cell counts as relaxed if no force is over 0.15 eV/Å. A learned potential proposes how the ions follow a strain or a field, and directions in which it slides are pinned. That can leave one cell's modulus a fifth too high. The moduli are Voigt's averages, an upper bound. Neighbours are counted within 0.4 Å of the sum of their covalent radii but not across four-membered rings, and their means are over the atoms other than hydrogen. The mean bond length averages each kind of bond's median, and leaves out bonds to hydrogen. The formation energy is from the elements' crystals and molecules, whose runs had their own cutoff and k-meshes, with no correction. The electrons' responses are plain r²SCAN's. The spectrum is of independent electrons on a finer mesh, with the empty bands raised by HSE06's shift. The index is at 633 nm, from ε∞ in a finite field, with that spectrum's dispersion. A defect's absorption can pull a cell's index below √ε∞.", "check_against_measurements": {"summary": "Against measurements on deposited films, at their measured densities, this method's mean error, and its root-mean-square error in a change, were: Young's modulus 15% high and 31% (9 cases, and 4 with no value); index 31% high and 76% (10 cases, and 7 with no value); dielectric constant κ 4% low and 23% (13 cases, and 1 with no value). Over amorphous materials of all sorts, they were 1% high and 2% for 50 bond lengths, and 1% high and 13% for 53 coordination numbers. The index did no better than predicting no change. No formation energy or thermal conductivity was compared.", "properties": {"Young's modulus": {"bar": "missed, with an error in a change of 31%, against a bar of 22% and 143% for predicting no change", "least_change_taken_as_resolved": "37%"}, "dielectric constant κ": {"bar": "missed, with an error in a change of 23%, against a bar of 15% and 40% for predicting no change", "least_change_taken_as_resolved": "27%"}, "mean bond length": {"bar": "missed, with an error in a change of 2.7% among films, against a bar of 2% and 22% for predicting no change", "least_change_taken_as_resolved": "4%"}, "mean coordination number": {"bar": "missed, with an error in a change of 13% (15% among films), against a bar of 10% and 69% for predicting no change", "least_change_taken_as_resolved": "17%"}}, "failed": {"refractive index": "an error in a change of 76%, against a bar of 3.5% and 18% for predicting no change"}}, "density_g_per_cm3": {"mean": 2.341, "standard_error": 0.0, "cells": 6}, "youngs_modulus_gpa": {"mean": 268.738, "standard_error": 11.599, "cells": 6}, "mean_coordination": {"mean": 5.576, "standard_error": 0.052, "cells": 6}, "mean_bond_length_angstrom": {"mean": 1.777, "standard_error": 0.004, "cells": 6}, "formation_energy_ev_per_atom": {"mean": 0.042, "standard_error": 0.007, "cells": 6}, "pressure_gpa": {"mean": 4.635, "standard_error": 0.693, "cells": 6}, "reuss_lower_bound_on_youngs_modulus_gpa": 256.325, "neighbours": {"B": {"B": {"number": 5.227, "median_distance_angstrom": 1.768}, "H": {"number": 0.135, "median_distance_angstrom": 1.193}, "O": {"number": 0.17, "median_distance_angstrom": 1.483}, "Si": {"number": 0.266, "median_distance_angstrom": 2.05}}, "H": {"B": {"number": 1.078, "median_distance_angstrom": 1.193}, "Si": {"number": 0.109, "median_distance_angstrom": 1.624}}, "O": {"B": {"number": 2.719, "median_distance_angstrom": 1.483}, "Si": {"number": 0.188, "median_distance_angstrom": 1.691}}, "Si": {"B": {"number": 4.25, "median_distance_angstrom": 2.05}, "H": {"number": 0.219, "median_distance_angstrom": 1.624}, "O": {"number": 0.188, "median_distance_angstrom": 1.691}, "Si": {"number": 0.062, "median_distance_angstrom": 2.301}}}, "notes_on_the_results": {"remarks": ["Cell 2 gave no response to a field. Its ε∞ was very uneven or far too large, as a level in the gap can make it, and is left out.", "Cell 3 gave no response to a field. The electrons didn't reach self-consistency.", "Cell 4 gave no response to a field. Its ε∞ was very uneven or far too large, as a level in the gap can make it, and is left out.", "Cell 1's response to a field is kept, but is doubtful. ", "HSE06's highest filled and lowest empty levels at Γ, which may be a defect's, lie 1.20, 0.93, 0.41, 0.64 eV apart in the cells. It puts the six levels on each side of the gap 0.52 eV further apart, on average, than r²SCAN does."]}, "run_times": ["melt and quenches on learned NEPs in LAMMPS, and an anneal on PET-MAD-S 1.6, 6 runs (106 to 108 atoms): 3,624 to 3,923 s each on 4 vCPUs (Intel Xeon).", "r²SCAN+rVV10 relaxation in VASP, 6 runs (106 to 108 atoms): 514 to 1,170 s each on 16 vCPUs (AMD EPYC).", "r²SCAN response to a field in VASP, 3 runs (106 to 108 atoms): 704 to 1,483 s each on 16 vCPUs (AMD EPYC).", "a step, with no result: 3,328 s on 16 vCPUs (AMD EPYC).", "r²SCAN+rVV10 force constants in VASP, 2 runs (106 atoms): 387 to 483 s each on 16 vCPUs (AMD EPYC).", "r²SCAN+rVV10 elastic constants in VASP, 6 runs (106 to 108 atoms): 645 to 1,494 s each on 16 vCPUs (AMD EPYC, Intel Xeon).", "HSE06 levels in VASP, 4 runs (106 to 108 atoms): 48 to 61 s each on 16 vCPUs (AMD EPYC, Intel Xeon).", "r²SCAN optical spectrum in VASP, 4 runs (106 to 108 atoms): 195 to 257 s each on 16 vCPUs (AMD EPYC).", "r²SCAN+rVV10 force constants in VASP, with no result: 340 s on 16 vCPUs (Intel Xeon).", "r²SCAN response to a field in VASP, with no result: 2,775 s on 16 vCPUs (AMD EPYC)."]}